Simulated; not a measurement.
{"formula": "TeSe2", "space_group": "P-3m1", "property": "Seebeck coefficient against doping and temperature", "of": {"carriers": "holes"}, "method": {"name": "Boltzmann equation at a constant relaxation time, on r²SCAN's bands with spin–orbit coupling and without rVV10", "program": "The DFT code and BoltzTraP2 26.3.1", "known_error": "In our tests on six undoped semimetals at 300 K, it had the wrong sign in four, and missed the measured coefficients by 9 to 177 μV/K. In later tests with the DFT code on ScAs and WSi₂, whose bands overlap by over 1 eV, it had the right signs, and missed their small coefficients by up to 7 μV/K. In our tests on 18 doped crystals with gaps under 1 eV in r²SCAN, it missed 76 measured coefficients by 24 μV/K in the median, and nine in ten by under 100."}, "notes": ["Each mass is that of one parabolic band with as many holes and the same conductivity or Seebeck coefficient. Those are of the holes alone, and count the undoped crystal's own among them.", "The values without an axis are for grains of all orientations side by side.", "While one sign of carrier conducts, the coefficient depends on how the relaxation time changes with energy, and not on its length. The second set of values has scattering in proportion to the density of states, which in doped crystals missed measurements by more, nearly always falling short, and sometimes had the wrong sign.", "Doping only moves the Fermi level in the static crystal's bands, which is crude at 10²¹ per cm³. Phonon drag and polarons are left out, and whether the crystal can be so doped or so heated isn't calculated.", "The remaining notes are on the crystal's structure and ground state.", "With spin–orbit coupling a gap in r²SCAN+rVV10 is usually too narrow, so it needn't be nearer the real one than the gap without."], "caution": "Some of these results are doubtful; see the notes after them.", "structure": {"cell": {"a": 3.944, "c": 6.107}, "sites": [["Te", "1a", 0, 0, 0], ["Se", "2d", "1/3", "2/3", 0.2727]], "relaxed_in": "r²SCAN+rVV10", "starting_structure": "a calculated one from the Alexandria database"}, "values": {"net_doping_per_cm3": [1e+18, 1e+19, 1e+20, 1e+21], "seebeck_coefficient_microvolt_per_K": {"300 K": [98, 315, 181, 74], "600 K": [39, 151, 273, 138], "900 K": [28, 67, 260, 176]}, "seebeck_coefficient_with_scattering_by_density_of_states_microvolt_per_K": {"300 K": [-73, -104, 15, 18], "600 K": [-47, -60, -86, 38], "900 K": [-36, -41, -70, 10]}, "seebeck_coefficient_by_axis_microvolt_per_K": {"a": {"300 K": [95, 326, 187, 77], "600 K": [23, 140, 279, 142], "900 K": [10, 49, 256, 179]}, "c": {"300 K": [102, 291, 167, 65], "600 K": [91, 184, 257, 127], "900 K": [102, 138, 269, 168]}}, "conductivity_over_relaxation_time_1e18_per_ohm_m_s": {"300 K": [0.39, 0.96, 8.0, 57], "600 K": [1.8, 1.9, 6.8, 55], "900 K": [4.4, 4.4, 7.2, 52]}, "conductivity_over_relaxation_time_by_axis_1e18_per_ohm_m_s": {"a": {"300 K": [0.39, 0.98, 8.6, 65], "600 K": [2.1, 2.1, 7.6, 63], "900 K": [5.3, 5.3, 8.3, 60]}, "c": {"300 K": [0.37, 0.92, 6.9, 42], "600 K": [1.3, 1.4, 5.4, 39], "900 K": [2.6, 2.7, 5.2, 36]}}, "undoped_seebeck_coefficient_microvolt_per_K": {"300 K": 6, "600 K": 26, "900 K": 23}, "undoped_seebeck_coefficient_with_scattering_by_density_of_states_microvolt_per_K": {"300 K": -60, "600 K": -45, "900 K": -35}, "undoped_seebeck_coefficient_by_axis_microvolt_per_K": {"a": {"300 K": -3, "600 K": 10, "900 K": 5}, "c": {"300 K": 24, "600 K": 79, "900 K": 98}}, "undoped_conductivity_over_relaxation_time_1e18_per_ohm_m_s": {"300 K": 0.4, "600 K": 1.8, "900 K": 4.4}, "undoped_conductivity_over_relaxation_time_by_axis_1e18_per_ohm_m_s": {"a": {"300 K": 0.41, "600 K": 2.1, "900 K": 5.4}, "c": {"300 K": 0.38, "600 K": 1.3, "900 K": 2.6}}, "undoped_carriers_of_each_sign_per_cm3": {"300 K": 1.1e+18, "600 K": 7.6e+18, "900 K": 2.5e+19}, "fermi_level_below_the_valence_band_top_eV": {"300 K": [-0.05, -0.01, 0.06, 0.2], "600 K": [-0.13, -0.1, 0.01, 0.17], "900 K": [-0.19, -0.17, -0.07, 0.14]}, "conductivity_mass_in_electron_masses": {"300 K": [0.31, 0.32, 0.35, 0.49], "600 K": [0.41, 0.41, 0.43, 0.51], "900 K": [0.49, 0.49, 0.49, 0.54]}, "seebeck_mass_in_electron_masses": {"300 K": [1.6, 1.6, 1.8, 2.6], "600 K": [2.1, 2.1, 2.2, 2.7], "900 K": [2.4, 2.4, 2.4, 2.6]}, "highest_power_factor_over_relaxation_time_1e10_W_per_m_K2_s": {"300 K": 32, "600 K": 110, "900 K": 160}, "doping_at_that_power_factor_per_cm3": {"300 K": 1e+21, "600 K": 1e+21, "900 K": 1e+21}, "seebeck_coefficient_at_that_power_factor_microvolt_per_K": {"300 K": 74, "600 K": 138, "900 K": 176}, "with_a_coefficient_of_at_least_100_microvolt_per_K": {"highest_power_factor_over_relaxation_time_1e10_W_per_m_K2_s": {"300 K": 28}, "doping_at_that_power_factor_per_cm3": {"300 K": 2e+20}, "seebeck_coefficient_at_that_power_factor_microvolt_per_K": {"300 K": 133}}, "gap_of_these_bands_eV": 0.02}, "ground_state": {"method": "r²SCAN+rVV10", "program": "dft", "energy_above_hull_meV_per_atom": 12, "magnetic_order": "none"}, "notes_on_the_results": {"notes": ["The undoped crystal's own electrons and holes change the coefficient by 10 μV/K or more up to 10¹⁹ per cm³ at 300 K, up to 10²⁰ at 600 K and up to 10²⁰ at 900 K, and the second set's often at heavier doping and lower temperature too. Those values hang on the gap, and on giving electrons and holes the same relaxation time. r²SCAN usually makes a gap too narrow. HSE06 gives these bands a gap of 0.15 eV.", "The bands have a gap of 0.02 eV, against a gap of 0.17 eV without spin–orbit coupling. A narrow gap or an overlap can change much with the method, and these results with it.", "Within 0.3 eV of their top, the valence bands have maxima at A (one valley), at a point near k = (0.18, 0, 0.2) (6 valleys, 0.04 eV lower) and at H (2 valleys, 0.12 eV lower). Here k is in the reciprocal axes of the conventional cell. Valleys with a barrier of under 15 meV between them count as one. Where two bands cross, the interpolation can make the crossing look like a valley.", "The sums count the calculated bands' states within 1.2 eV of the band edges, with BoltzTraP2's limit on the Fermi function's argument (fd._FD_XMAX) set to 60. For the second set, our script finds the mean squared velocity at each energy in bins of 0.005 meV, on up to eight randomly shifted k-meshes.", "BoltzTraP2 interpolated the bands from 558 k-points that symmetry leaves distinct, and misses further points near the edges by about 1 meV. As a check, the sums were repeated with those further points in the interpolation, and on a coarser mesh of the interpolated bands, each time with other random shifts. That changes the given tables of Seebeck coefficients and conductivities by 2% or less, with a coefficient's size taken as at least 86 μV/K and at most 500.", "The undoped values hang on the gap, and the coefficient above all on the assumption that electrons and holes have the same relaxation time. At 300, 600 and 900 K the two sets disagree even in its sign, so the bands alone don't settle it.", "The highest power factor is sought among the dopings of 10¹⁷ to 10²¹ per cm³ that give the coefficient the carriers' own sign, and leave the Fermi level within 0.5 eV of the gap. At 300, 600 and 900 K it is still rising at one of those limits. At 300 K its coefficient is under 100 μV/K in size, so the carriers' own conduction of heat would leave a poor thermoelectric.", "The remaining notes are on the crystal's structure and ground state.", "The crystal lies 12 meV per atom above another structure of this formula, one from the Materials Project in space group C2, whose strongest bonds, judged by their lengths, form chains.", "In r²SCAN+rVV10, a gap as narrow as this crystal's is often half the real one, or less."]}, "run_times": {"this_property": ["r²SCAN single point, 2 runs (3 atoms): 4 s (144 k-points) and 6 s (450 k-points) on 4 vCPUs (AMD EPYC).", "r²SCAN single point with band energies, 3 runs (3 atoms, 320 k-points): from 5 s (bands at 3 k-points) to 10 s (bands at 190 k-points) on 4 vCPUs (AMD EPYC), summing to 22 s.", "r²SCAN+SOC single point with band energies, 2 runs (3 atoms, 288 k-points): 24 s (bands at 54 k-points) and 50 s (bands at 111 k-points) on 4 vCPUs (Intel Xeon).", "r²SCAN+SOC single point with band energies, 2 runs (3 atoms, 288 k-points): 12 s (bands at 166 k-points) and 14 s (bands at 255 k-points) on 16 vCPUs (Intel Xeon).", "BoltzTraP2, band interpolation and Boltzmann transport, 3 runs (3 atoms, 5 bands): from 34 s to 38 s (both of those: 558 irreducible k-points) on 4 vCPUs (AMD EPYC), summing to 1.8 min.", "BoltzTraP2, band interpolation and search for valleys (3 atoms, 5 bands, 558 irreducible k-points): 20 s on 4 vCPUs (AMD EPYC).", "Together these used 22 vCPU-minutes."]}}